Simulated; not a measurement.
{"formula": "Ca3Fe3N5", "space_group": "P-1", "property": "orbital make-up of the electronic states", "method": {"name": "r²SCAN, with Löwdin's projections of the states", "program": "our DFT code", "known_error": "In our tests on 61 crystals, our DFT code and VASP agreed within 0.05 eV on a centre and 1 point on a share nine times in ten, but another choice of orbitals often changes a share by 10 to 60% of itself, and typically moves a centre by 0.1 eV, or by 0.3 for an early metal's d and 0.7 for a metal's p."}, "notes": ["Our DFT code projects the states on free atoms' orbitals, made orthogonal by Löwdin's method, and our own script averages over energy, so counts and shares are approximate.", "A shell's centre is the mean energy of the middle 80% of its filled states, over all its element's atoms, and its marks are the means around their 10% and 90% points. Its count includes its share of the bonds, so a formally empty shell has one too.", "What a shell has below the lowest energy that is counted, as in the 2s bands of N, O and F, is left out, so its count can be short.", "Energies are from the valence-band top, and states are counted down to −12 eV. A shell may have gaps between its marks, so its centre is a mean and needn't be a level. Weight in a distant band can pull a mark far out, and the centre too.", "The shares of the highest filled and the lowest empty state are means over any states that are degenerate with them. Those within 0.3 eV can differ, since a flatter band nearby can outweigh that state.", "The rest of the states lies in shells that aren't named, such as most elements' outer s, or in no orbital, as between the atoms. Most metals' empty p shells aren't projected on, so their neighbours' counts and shares take in part of that weight.", "The empty d shell of Ca is projected on for the shares, and not for the counts.", "The d shell of Ca is wide enough to take in part of the neighbours' states, so its weight in the filled states can be too high.", "The remaining notes are on the crystal's structure and ground state.", "r²SCAN can choose the wrong magnetic order, or give one to a crystal that really has none."], "caution": "The crystal's structure or ground state is in some doubt; see the notes after the results.", "structure": {"cell": {"a": 5.647, "b": 6.917, "c": 8.356, "alpha": 107.87, "beta": 106.69, "gamma": 94.9}, "sites": [["Ca", "2i", 0.1556, 0.1637, 0.1985], ["Ca", "2i", 0.1719, 0.372, 0.8873], ["Ca", "2i", 0.3051, 0.9173, 0.6029], ["Fe", "2i", 0.1972, 0.4478, 0.5696], ["Fe", "2i", 0.3874, 0.6289, 0.291], ["Fe", "2i", 0.4073, 0.825, 0.975], ["N", "2i", 0.1099, 0.5681, 0.3793], ["N", "2i", 0.245, 0.7331, 0.1099], ["N", "2i", 0.2525, 0.027, 0.8899], ["N", "2i", 0.327, 0.1994, 0.5066], ["N", "2i", 0.4747, 0.6038, 0.7936]], "relaxed_in": "r²SCAN", "starting_structure": "a calculated one from the Materials Project"}, "values": {"filled_shells": {"Fe 3d": {"electrons_per_atom": 6.2, "centre_eV": -3.74, "lower_mark_eV": -5.7, "upper_mark_eV": -1.0}, "N 2p": {"electrons_per_atom": 4.5, "centre_eV": -3.47, "lower_mark_eV": -5.6, "upper_mark_eV": -1.0}}, "shares_within_0.3_eV_of_the_valence_band_top_percent": {"N 2p": 53, "Fe 3d": 36, "Ca 3d": 7, "the rest": 4}, "shares_within_0.3_eV_of_the_conduction_band_bottom_percent": {"Fe 3d": 70, "Ca 3d": 13, "N 2p": 13, "the rest": 4}, "shares_of_the_highest_filled_state_percent": {"N 2p": 55, "Fe 3d": 34, "Ca 3d": 8, "the rest": 3}, "shares_of_the_lowest_empty_state_percent": {"Fe 3d": 66, "Ca 3d": 19, "N 2p": 11, "the rest": 5}}, "ground_state": {"method": "r²SCAN", "program": "our DFT code", "energy_above_hull_meV_per_atom": 0, "magnetic_order": "antiferromagnetic"}, "notes_on_the_results": {"notes": ["The remaining notes are on the crystal's structure and ground state.", "Without a U, the gap in r²SCAN of a compound with moments on an open d shell can be several times too narrow."]}, "run_times": {"this_property": ["Our DFT code, r²SCAN single point with density of states, 2 runs (44 atoms, 72 k-points, 385-point k-mesh for the density of states, spin-polarised): 8.8 to 9.3 min each on 16 vCPUs (AMD EPYC).", "Of these, the runs added for the analysis of the shells (methods run: r²SCAN) used 2.5 vCPU-hours.", "Of these, the runs added for the analysis of the band edges (methods run: r²SCAN) used 2.3 vCPU-hours.", "A calculation may also rest on runs that weren't added for it."]}}